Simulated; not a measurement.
{"formula": "Mg13Pt2", "space_group": "P-1", "property": "plasma frequency and Fermi velocity", "method": {"name": "r²SCAN", "program": "The DFT code and BoltzTraP2 26.3.1", "known_error": "In our tests on 28 metals, its plasma frequencies missed the measured ones by 13% in the median and were mostly too high, most of all in the magnets Fe and FeSn, at 1.7 and 2.6 times the measured."}, "notes": ["BoltzTraP2 interpolated the bands from 7748 irreducible k-points. The sums over the Fermi surface are at 300 K, without spin–orbit coupling. The plasma frequency is Drude's, unscreened. All electrons are taken to have one mean free path λ, which isn't calculated. Correlations that make electrons heavier are left out."], "values": {"plasma_frequency_eV": 5.05, "rms_fermi_velocity_1e5_m_per_s": 7.83, "resistivity_times_mean_free_path_1e-16_ohm_m2": 16.2, "lowest_plasma_frequency_eV": 4.4, "highest_plasma_frequency_eV": 5.66, "resistivity_times_mean_free_path_along_best_axis_1e-16_ohm_m2": 13.4, "resistivity_times_mean_free_path_along_worst_axis_1e-16_ohm_m2": 20.1}, "structure": {"cell": {"a": 5.993, "b": 7.305, "c": 8.061, "alpha": 67.45, "beta": 89.66, "gamma": 77.49}, "sites": [["Mg", "1a", 0, 0, 0], ["Mg", "2i", 0.0408, 0.5762, 0.6412], ["Mg", "2i", 0.1797, 0.0014, 0.653], ["Mg", "2i", 0.2256, 0.5735, 0.0252], ["Mg", "2i", 0.2909, 0.0878, 0.2602], ["Mg", "2i", 0.4314, 0.2274, 0.8664], ["Mg", "2i", 0.4763, 0.3443, 0.4323], ["Pt", "2i", 0.1899, 0.7223, 0.3093]], "relaxed_in": "r²SCAN", "starting_structure": "a calculated one from the Alexandria database"}, "ground_state": {"method": "r²SCAN", "program": "dft", "energy_above_hull_meV_per_atom": 42, "magnetic_order": "none"}, "notes_on_the_results": {"notes": ["The plasma frequency is 5.66 eV at 10° from the normal to the ac plane, 5.02 at 6° from the normal to the bc plane and 4.40 at 7° from c, with a root mean square of 5.05. On their own k-mesh, these sums have 0.34 states per eV and atom at the Fermi level.", "The resistivity times λ is 13.4 × 10⁻¹⁶ Ω m² at 11° from the normal to the ac plane, 16.4 at 6° from the normal to the bc plane and 20.1 at 8° from c, with a harmonic mean of 16.2."]}, "run_times": {"this_property": ["r²SCAN single point with band energies, 15 runs (15 atoms, 150 k-points): from 14 s (bands at 347 k-points) to 59 s (bands at 1,291 k-points) on 16 vCPUs (AMD EPYC), summing to 9.5 min.", "BoltzTraP2, band interpolation and Boltzmann transport, 4 runs (15 atoms, 8 bands): from 7 s (122 irreducible k-points) to 48 s (2,619 irreducible k-points) on 4 vCPUs (AMD EPYC), summing to 75 s.", "BoltzTraP2, band interpolation and Boltzmann transport (15 atoms, 8 bands, 7,748 irreducible k-points): 2.4 min on 32 vCPUs (AMD EPYC).", "Together these used 3.9 vCPU-hours."]}}